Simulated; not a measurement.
{"formula": "SrCaRuO4", "space_group": "I4mm", "property": "orbital make-up of the electronic states", "method": {"name": "r²SCAN, with Löwdin's projections of the states", "program": "our DFT code", "known_error": "In our tests on 61 crystals, our DFT code and VASP agreed within 0.05 eV on a centre and 1 point on a share nine times in ten, but another choice of orbitals often changes a share by 10 to 60% of itself, and typically moves a centre by 0.1 eV, or by 0.3 for an early metal's d and 0.7 for a metal's p."}, "notes": ["Our DFT code projects the states on free atoms' orbitals, made orthogonal by Löwdin's method, and our own script averages over energy, so counts and shares are approximate.", "A shell's centre is the mean energy of the middle 80% of its filled states, over all its element's atoms, and its marks are the means around their 10% and 90% points. Its count includes its share of the bonds, so a formally empty shell has one too.", "What a shell has below the lowest energy that is counted, as in the 2s bands of N, O and F, is left out, so its count can be short.", "Energies are from the Fermi level, and states are counted down to −12 eV. A shell may have gaps between its marks, so its centre is a mean and needn't be a level. Weight in a distant band can pull a mark far out, and the centre too.", "Densities of states are of both spins, and are converged to about 5%, except beside narrow peaks and in dips. Those at the Fermi level are averaged over about 0.1 eV, so beside a steep edge they take in its tail.", "The rest of the states lies in shells that aren't named, such as most elements' outer s, or in no orbital, as between the atoms. Most metals' empty p shells aren't projected on, so their neighbours' counts and shares take in part of that weight.", "The empty d shells of Sr and Ca are projected on for the shares, and not for the counts.", "The d shells of Sr and Ca are wide enough to take in part of the neighbours' states, so their weight at the Fermi level can be too high.", "The remaining notes are on the crystal's structure and ground state.", "Without a U, r²SCAN can turn an insulating oxide or halide with moments into a metal.", "r²SCAN can give a metal moments that are too large, or that the real one lacks, and can choose the wrong order."], "caution": "The crystal's structure or ground state is in some doubt; see the notes after the results.", "structure": {"cell": {"a": 3.862, "c": 12.347}, "sites": [["Sr", "2a", 0, 0, 0], ["Ca", "2a", 0, 0, 0.2934], ["Ru", "2a", 0, 0, 0.6478], ["O", "2a", 0, 0, 0.479], ["O", "2a", 0, 0, 0.8098], ["O", "4b", 0, 0.5, 0.1516]], "relaxed_in": "r²SCAN", "starting_structure": "a calculated one from the Alexandria database"}, "values": {"filled_shells": {"Ru 4d": {"electrons_per_atom": 5.9, "centre_eV": -4.12, "lower_mark_eV": -7.6, "upper_mark_eV": -0.4}, "O 2p": {"electrons_per_atom": 5.1, "centre_eV": -3.97, "lower_mark_eV": -6.8, "upper_mark_eV": -1.9}}, "states_at_the_fermi_level_per_eV_per_atom": 0.24, "mean_states_per_eV_per_atom_in_ranges_from_the_fermi_level": {"−1.5 to 0 eV": 0.34, "−0.3 to 0 eV": 0.32, "0 to 0.3 eV": 0.19, "0 to 1.5 eV": 0.22}, "shares_at_the_fermi_level_percent": {"Ru 4d": 64, "O 2p": 30, "Ca 3d": 2, "Sr 4d": 2, "the rest": 2}, "states_at_the_fermi_level_per_eV_per_atom_of_its_element": {"Sr 4d": 0.029, "Ca 3d": 0.03, "Ru 4d": 1.06, "O 2p": 0.12}}, "ground_state": {"method": "r²SCAN", "program": "our DFT code", "energy_above_hull_meV_per_atom": 61, "magnetic_order": "ferromagnetic", "kind_of_order_is_decided_in_this_method": false}, "notes_on_the_results": {"notes": ["Within 1.5 eV of the Fermi level the density of states, per eV and atom and averaged over about 0.1 eV, is highest (0.47) at −1.30 eV. It stays above half of that from −1.48 to −0.03 eV. Within 1.5 eV of the Fermi level it is lowest (0.13) at the upper end of that range.", "The remaining notes are on the crystal's structure and ground state.", "The magnetic order is undecided, since the lowest states are too close to rank with confidence.", "The Ru ions lie on a symmetry axis and, by a rough count from the net moment, may have their d level partly filled, and no run started from a Jahn–Teller distortion that alternates from ion to ion. So r²SCAN could have missed a gap that needs such a distortion, or an order of the orbitals or charges.", "The ground state leaves out spin–orbit coupling, which is strong on Ru, and can change or remove the moments, and with them the order and any gap."]}, "run_times": {"this_property": ["Our DFT code, r²SCAN single point with density of states, 2 runs (7 atoms, 10×10×10 k-mesh, 18×18×18 k-mesh for the density of states, spin-polarised): 48 to 49 s each on 16 vCPUs (AMD EPYC).", "Of these, the runs added for the analysis of the shells (methods run: r²SCAN) used 13 vCPU-minutes.", "Of these, the runs added for the analysis of the Fermi level (methods run: r²SCAN) used 13 vCPU-minutes.", "A calculation may also rest on runs that weren't added for it."]}}